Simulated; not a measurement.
{"formula": "PdGeS3", "space_group": "C2/m", "property": "point defect", "of": {"defect": "Sb on Ge's site"}, "method": {"name": "HSE06 supercell at one k-point, with the atoms held where r²SCAN+rVV10 left them after a search in PBEsol, and corrected for its size", "program": "VASP 6.6.1, with our DFT code for the band gap and the permittivities, and pydefect 0.10.1 for the correction", "known_error": "Twenty donors' levels were 0.13 eV from measured ones on average, but the eight deeper than 0.1 eV were 0.3 off and the worst 1.2."}, "notes": ["Charges from +1 to −1 were calculated, in a supercell of 50 atoms whose images lie 9.9 Å apart. There, at one mean-value k-point, away from Γ, VASP relaxed nine defect structures with PBEsol, and then, with r²SCAN+rVV10, the best at each charge that the defect held. A relaxation stops, often at its first step in the second functional, once it is predicted to gain under 4 meV more in the first or 8 meV in the second, and that gain is counted. One that runs out of steps may have up to 50 meV left. The size correction (after Kumagai and Oba) uses a static permittivity of 5.9 to 11.2 by axis.", "Only the nearest neighbours are listed, so longer bonds may be left out.", "The remaining notes are on the crystal's structure and ground state.", "The gap in r²SCAN+rVV10 is typically 20 to 30% too narrow, by our tests."], "structure": {"cell": {"a": 14.185, "b": 3.462, "c": 9.102, "beta": 106.76}, "sites": [["Pd", "4i", 0.1137, 0, 0.4724], ["Ge", "4i", 0.4145, 0, 0.1917], ["S", "4i", 0.1289, 0, 0.9679], ["S", "4i", 0.3227, 0, 0.3543], ["S", "4i", 0.4221, 0, 0.7073]], "relaxed_in": "r²SCAN+rVV10", "starting_structure": "a calculated one from the Materials Project"}, "values": {"host_band_gap_eV": 2.23, "stable_charges": [1, 0, -1], "transition_levels": [{"charges": "+1/0", "above_valence_band_eV": 1.47, "below_conduction_band_eV": 0.75}, {"charges": "0/-1", "above_valence_band_eV": 1.77, "below_conduction_band_eV": 0.46}]}, "ground_state": {"method": "r²SCAN+rVV10", "program": "our DFT code", "energy_above_hull_meV_per_atom": 0, "magnetic_order": "none"}, "notes_on_the_results": {"notes": ["VASP then ran HSE06 on three of the defect's structures and on the perfect cell, with the atoms held. Those are the states that were stable in r²SCAN or might become so, and the hybrid hasn't tested any other charge. The valence-band top is the perfect cell's highest level, moved by r²SCAN's step from its k-point to the true top, and the gap of 2.2 eV is HSE06's by our DFT code.", "As the Fermi level rises through the gap, the defect's charge goes from +1 to 0, then −1. (+1/0) lies 1.47 eV above the valence-band top and 0.75 eV below the conduction-band bottom. (0/−1) lies 1.77 eV above the valence-band top and 0.46 eV below the conduction-band bottom.", "Counting from the valence-band top, the study from r²SCAN+rVV10's energies, in the same gap, has (+1/0) at 1.28 eV; (0/−1) at 1.71 eV.", "At a charge of +1, it has 4 S at 2.37 to 2.41 Å, where Ge had 4 S at 2.23 Å. At a charge of 0, with one unpaired electron and 71% of the atoms' spin on two S and one Sb, it has 4 S at 2.44 to 2.59 Å, where Ge had 4 S at 2.23 Å, and lies 0.3 Å off the site. At a charge of −1, it has 4 S at 2.51 to 2.67 Å, where Ge had 4 S at 2.23 Å, and lies 0.4 Å off the site."]}, "run_times": {"this_property": ["Our DFT code, r²SCAN single point, 2 runs (10 atoms): 12 s (60 k-points) and 22 s (225 k-points) on 4 vCPUs (AMD EPYC).", "Our DFT code, r²SCAN single point with band energies (10 atoms, 60 k-points, bands at 104 k-points): 7 s on 16 vCPUs (AMD EPYC).", "Our DFT code, r²SCAN single point with band energies, 3 runs (10 atoms): from 9 s (96 k-points, bands at 4 k-points) to 12 s (60 k-points, bands at 52 k-points) on 4 vCPUs (AMD EPYC), summing to 33 s.", "Our DFT code, HSE06 single point with band energies (10 atoms, 81 k-points, bands at 5 k-points): 1.8 min on 16 vCPUs (AMD EPYC).", "Our DFT code, r²SCAN DFPT Γ-point phonons, permittivity and Born charges with their ground state (10 atoms, 81 k-points, 192-point k-mesh for the density and further k-points of its own for the field's response): 65 s on 16 vCPUs (AMD EPYC).", "pydefect, finite-size charge corrections, 10 runs: 2 to 3 s each on 4 vCPUs, summing to 28 s.", "Its runs, timed or not, include those on the perfect crystal, and the semilocal search for the defect's structures."]}}